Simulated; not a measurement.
{"formula": "Ru2VSi", "space_group": "Fm-3m", "property": "relaxed structure and ground state", "method": {"name": "r²SCAN", "program": "VASP 6.6.1", "in_general": "The crystal is relaxed with density functional theory in VASP, a plane-wave PAW code, using r²SCAN, a meta-GGA functional, with spin. DFT starts from a learned potential's guess (PET-MAD or PET-OMat) where that lies near the starting structure, and from the starting structure too where the guess goes far. A few collinear magnetic orders are tried wherever a moment survives, and the relaxation keeps the starting symmetry unless such an order lowers it. All this is at 0 K, for perfectly ordered crystals, without zero-point energy, spin–orbit coupling, a Hubbard U or long-range dispersion forces. VASP gives the energies, forces and stresses, and our own optimiser moves the atoms and the cell, with the stress corrected for the finite cutoff.", "caveats": ["In our tests r²SCAN made most magnetic metals' net moments too large, a few by over half. A weak moment can be several times too large, and even a large one may not be real."]}, "notes": ["In our tests r²SCAN made most magnetic metals' net moments too large, a few by over half. A weak moment can be several times too large, and even a large one may not be real."], "values": {"volume_Å3_per_atom": 12.81, "density_g_per_cm3": 9.11, "formation_energy_eV_per_atom": -0.642, "cohesive_energy_eV_per_atom": 6.11, "band_gap_eV": 0.0, "magnetic_order": "antiferromagnetic", "net_spin_moment_μB_per_formula_unit": 0.0, "largest_atomic_spin_moment_μB": 0.94}, "structure": {"cell": {"a": 5.896}, "sites": [["Ru", "8c", 0.25, 0.25, 0.25], ["V", "4a", 0, 0, 0], ["Si", "4b", 0.5, 0.5, 0.5]], "relaxed_in": "r²SCAN", "starting_structure": "a calculated one from the Materials Project", "before_relaxation": {"space_group": "Fm-3m", "cell": {"a": 5.907}, "sites": [["Ru", "8c", 0.25, 0.25, 0.25], ["V", "4a", 0, 0, 0], ["Si", "4b", 0.5, 0.5, 0.5]]}}, "notes_on_the_results": {"notes": ["Relaxed Ru₂VSi: space group Fm-3m, 4 atoms in the primitive cell, 12.81 Å³ per atom, 9.11 g/cm³", "Neighbours: Ru has 4 Si at 2.55 Å, 4 V at 2.55 Å and 6 Ru at 2.95 Å. V has 8 Ru at 2.55 Å and 6 Si at 2.95 Å. Si has 8 Ru at 2.55 Å and 6 V at 2.95 Å.", "Formation energy: −0.642 eV per atom, from hcp Ru (space group P6_3/mmc), bcc V (space group Im-3m) and Si (space group Fd-3m).", "Cohesive energy: 6.11 eV per atom, from free atoms. The elements' own are Ru 6.29, V 4.65, Si 4.67. These all leave out spin–orbit coupling, which usually lowers a free atom's energy more than a bound one's, and so would probably lower the crystal's cohesive energy by up to about 0.11 eV per atom.", "Magnetism: undecided, since the lowest states are too close to rank with confidence. One has a net moment of 1.0 μB per formula unit, and the results here are for another, which is antiferromagnetic, with no net moment. Spins are opposed in 2/3 of the V–V pairs at 4.17 Å and in none at 5.90 Å. The spins form alternating (100) layers, 2.9 Å apart. The moments within atomic spheres, whose radii are about 0.4 of each atom's shortest bond and so grow with it, are V ±0.94 μB.", "This is the lowest state found from six collinear starts. On the structure relaxed from parallel spins, rougher runs with fewer k-points give the states these energies in meV per V, by the share of V–V pairs that are opposed: this order (2/3 at 4.17 Å and none at 5.90 Å), −5.2; parallel, 0; 2/3 at 4.17 Å and 1/3 at 5.90 Å, +6.3; 7/12 at 4.17 Å and half at 5.90 Å, +10.7. With each relaxed and with the full k-points, this state lies 3.3 meV per V below parallel spins. The list leaves out further states, from +19.6 up.", "Band gap (r²SCAN): none, so it is a metal. The density of states at the Fermi level, averaged over about 0.1 eV, is 0.50 per eV per atom."]}, "run_times": {"this_calculation": ["The learned potential PET-OMat, first guess at the structure, which DFT may not use (4 atoms): 7 s on 4 vCPUs (Intel Xeon).", "VASP, r²SCAN single point, 8 runs (light settings): from 25 s (4 atoms, 5×5×5 k-mesh, spin-polarised) to 18 min (16 atoms, 128 k-points, spin-polarised) on 4 vCPUs (AMD EPYC), summing to 31 min.", "VASP, r²SCAN single point, 2 runs (spin-polarised): 14 min (8 atoms, 1,372 k-points) and 15 min (16 atoms, 128 k-points, light settings) on 16 vCPUs (AMD EPYC).", "The learned potential PET-OMat, finite-difference Hessian to precondition DFT's relaxation, 3 runs: from 11 s (4 atoms) to 12 s (8 atoms) on 4 vCPUs (Intel Xeon), summing to 34 s.", "VASP, r²SCAN relaxation (4 atoms, 7×7×7 k-mesh, spin-polarised, 2 steps): 83 s on 4 vCPUs (AMD EPYC).", "VASP, r²SCAN relaxation, 3 runs (spin-polarised): from 2.1 min (4 atoms, 13×13×13 k-mesh, 2 steps) to 20 min (8 atoms, 1,372 k-points, 3 steps) on 16 vCPUs, summing to 25 min.", "VASP, r²SCAN single point with band energies (8 atoms, 1,372 k-points, bands at 123 k-points, spin-polarised): 9.5 min on 16 vCPUs (Intel Xeon).", "Together these used 19 vCPU-hours."]}}